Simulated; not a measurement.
{"fragment": "H", "formula": "H", "covered_by": "F*, 12 in the cell, or 8.9 a nm²", "face": "Mo₃Si(110)", "about": "Part of a network of reactions for the thermal atomic layer deposition of Mo3Si on itself. The slab was cut from the crystal at rev-vdW-DF2's lattice (a = 4.891 Å), and is 6.7 Å thick, with its lowest 44% of atoms held and Si outermost. In rev-vdW-DF2 it had the lowest surface energy of 15 endings of 5 low-index faces that aren't polar, each in its smallest cell, at chemical potentials midway between those of the film's equilibria with its two neighbouring solids. In rev-vdW-DF2's tests of this slab with Cl, CO and an adatom, a finer k-mesh than the energies' moved an energy of adsorption by up to 0.008 eV (0.5%), a wider cell (where the site was the same) by 0.005 eV (0.3%), and more held layers by 0.05 eV (3.1%), where the percentages are of those energies' mean size.", "method": "Plane-wave PAW DFT in our DFT code. rev-vdW-DF2 made the structures and vibrations, from starts that learned potentials proposed, and r²SCAN+rVV10, optB88-vdW and RPBE are single points on those structures. optB88-vdW is close kin to rev-vdW-DF2, so their agreement shows little. RPBE has no dispersion, so it binds large fragments too weakly, to the slab and to each other. A star marks what is adsorbed. Energies are electronic, with no zero-point energy unless they say so. PET-MAD ran with D3 dispersion. The slab is Mo48Si24, with its lowest 32 atoms held, in a cell of 1.35 nm² by 22.5 Å, with a dipole correction. Its k-mesh is 2×2 shifted for structures and 3×3 shifted for energies, which are extrapolated from a Gaussian smearing of 0.2 eV. Each energy had a search for lower electronic states. rev-vdW-DF2's also tested for a magnet, and the other methods have spin only where it found one. In a bond or a structure the slab's atoms are marked (s) and the layer's (l), and z is from the slab's highest atom under the layer alone. Atoms count as bonded within 1.22 times the sum of their covalent radii plus 0.1 Å, and hollows of different stacking aren't told apart. Wavenumbers are with the slab held still, so by the reduced mass the stretch of a bond to one of its atoms is too low, by up to about half where that atom is much the lighter. The layer is held still too, so the stretch of a heavy atom's bond to one of its light atoms can be several times too low. The layer's copies are spectators, and whatever the equation names is added to them. Every structure has that same count, which stay whole on the slab but are arranged anew, and its energy is taken against the layer alone, as its own search arranged it, which needn't be the lowest way. What is added can squeeze the spectators into the rest of a small cell, which can cost more than on a wide face at this coverage. Only a metal atom that is added, bare or in a complex, may bond to spectators, and not if one of its ligands is their like. Any other bond to one counts as another species, and so as another step. Whether such a layer would form, or last at a process's temperature, isn't tested here.", "the_layer_alone_in_rev-vdW-DF2": {"copies_by_their_bonds": {"F to 1 Si": 7, "F to 1 Mo and 1 Si": 4, "F to 1 Mo": 1}, "it_rebuilds_the_face": "It moves atoms of the slab by up to about 1.1 Å."}, "known_errors": ["Against 9 binding energies of H, O and small molecules on Ru, Rh and Ir, derived from measurements, the mean absolute error was 0.33 eV (29% of the mean size) in rev-vdW-DF2, 0.49 (43%) in r²SCAN+rVV10, 0.33 (29%) in optB88-vdW and 0.29 (25%) in RPBE. In rev-vdW-DF2, all of them were too strong. RPBE's error is mostly that of NH₃ and two alkanes, which it binds too weakly or not at all. In rev-vdW-DF2, 7 differences between them of over 0.2 eV (0.61 on average) were 25% off, and 100% had the right sign. So rev-vdW-DF2 missed our pass mark (0.2 eV and 25%, with differences under 50% off and 85% right in sign). Trends between faces are barely tested. No measured case had a halogen, a precursor or a large ligand, or was on Mo or a compound.", "That check is of clean faces. Among spectators only two values were checked, water's binding among O on Ru and CO's barrier to burning among O on Rh (with 0.44 of a layer, against the measured 0.5), and the mean absolute error was 0.18 eV (20% of the mean size) in rev-vdW-DF2, 0.33 (37%) in r²SCAN+rVV10, 0.18 (21%) in optB88-vdW and 0.27 (30%) in RPBE. These are too few for a pass.", "A lower arrangement may exist. A fragment that is no step's reactant has seldom had such a start.", "Of 161 random states and tops on covered faces, a search twice as long from another seed found one lower by over 0.1 eV for 29 (18%), by 1.12 eV at most, and only a higher one for 25. It found one for 1 of the 2 that had none.", "In 14 random cases with no spin in the narrower cells, VASP's r²SCAN+rVV10 gave the saddles' heights over their two ends within 0.008 eV of this program's on average (1.0% of their mean size), and 0.04 eV at worst."], "search": "The learned potential PET-MAD relaxed 120 starts, and then 64 changes to the lowest. Some were set aside, as it bonded to a spectator (3 starts). Another learned potential relaxed the lowest again. DFT relaxed 5 of the proposed structures.", "reaction": "0.5 H2(g) → H*", "its_energy_eV": {"covered": {"rev-vdW-DF2": -0.28, "r²SCAN+rVV10": -0.36, "optB88-vdW": -0.24, "RPBE": -0.13, "range": "0.23 eV, 91% of their mean size (0.12 eV without RPBE)", "signs": "agree"}, "clean": {"rev-vdW-DF2": -0.09, "r²SCAN+rVV10": -0.14, "optB88-vdW": -0.02, "RPBE": 0.07}}, "rise_from_the_clean_face_eV": {"rev-vdW-DF2": -0.19, "r²SCAN+rVV10": -0.22, "optB88-vdW": -0.21, "RPBE": -0.2, "range": "0.03 eV, 15% of their mean size (0.03 eV without RPBE)", "signs": "agree"}, "in_rev-vdW-DF2": {"bonded": "H to 2 Mo", "bonded_on_the_clean_face": "H to 3 Mo", "bonds_to_the_slab_Å": {"H1–Mo(s)": [1.91, 1.92]}, "bader_charge_e": -0.37, "work_function_eV": {"the_layer_alone": 6.55, "with_it": 6.49}, "wavenumbers_cm-1": "305 1148 1206", "to_the_nearest_spectators_Å": ["H1–F(l) 2.55", "H1–F(l) 2.73", "H1–F(l) 2.76"], "structure_Å": "H1 0.00 0.00 -0.10; Mo(s) 0.27 -1.47 -1.30; Mo(s) -0.60 1.36 -1.29; F(l) 2.08 0.93 1.05; F(l) -0.97 2.42 0.71; F(l) -2.30 -1.00 1.05"}, "notes_on_the_results": {"doubts": ["H*, with the layer, moves an atom of the slab by about 1.15 Å, so it doesn't simply lie on the face as that was cut."]}, "run_times": ["a search for a fragment's layers with the learned potential PET-MAD (104 atoms): 5,550 s on 16 vCPUs (AMD EPYC).", "anneals by molecular dynamics, and relaxations with a learned potential, and not DFT (84 atoms): 130 s on one shared H100.", "relaxations with a learned potential, and not DFT, 2 runs (84 to 85 atoms): 1 s each on one shared H100.", "rev-vdW-DF2 relaxation of a slab in our DFT code, 9 runs (84 to 85 atoms): 68 to 210 s each on 16 vCPUs (AMD EPYC).", "rev-vdW-DF2 single point on a slab in our DFT code, with a search for lower electronic states, 4 runs (84 to 85 atoms): 78 to 493 s each on 16 vCPUs (AMD EPYC, Intel Xeon).", "a search for a fragment's poses with the learned potential PET-MAD (73 atoms): 51 s on 16 vCPUs (AMD EPYC).", "a search for a fragment's poses among spectators with the learned potential PET-MAD (85 atoms): 681 s on 16 vCPUs (AMD EPYC).", "r²SCAN+rVV10 single point on a slab in our DFT code, with a search for lower electronic states, 2 runs (84 to 85 atoms): 181 to 415 s each on 16 vCPUs (AMD EPYC, Intel Xeon).", "optB88-vdW single point on a slab in our DFT code, with a search for lower electronic states, 2 runs (84 to 85 atoms): 82 to 104 s each on 16 vCPUs (AMD EPYC, Intel Xeon).", "RPBE single point on a slab in our DFT code, with a search for lower electronic states, 2 runs (84 to 85 atoms): 55 to 65 s each on 16 vCPUs (AMD EPYC, Intel Xeon).", "rev-vdW-DF2 force constants of an adsorbate by finite differences in our DFT code (85 atoms): 65 s on 16 vCPUs (AMD EPYC)."]}